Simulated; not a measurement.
{"formula": "BaZnAl", "space_group": "P-6m2", "property": "optical response and colour of a metal", "method": {"name": "r²SCAN", "program": "dft", "known_error": "In our tests on 21 metals, its reflectance near 633 nm missed the measured one by 4 percentage points in the median, but by 19 to 28 in copper, TiN and AuAl₂, and in an earlier test by 38 in VN."}, "notes": ["The spectrum is that of independent particles, without local fields or spin–orbit coupling. The free electrons' damping isn't calculated, but taken as 0.1 eV. The transitions between bands are smeared by 0.1 eV, and their lifetimes, which would smooth peaks and dips, are left out.", "A reflectance is a flat surface's at normal incidence, and the colour is that of its mirror reflection in daylight. They and ε are means over polarisations. The film is free-standing and has that mean ε, and the sunlight is AM1.5G. The sphere is far smaller than the wavelength, and a value for a range is a mean over photon energy.", "These are the figures of the magnetic order that is given, and can change much with that order. The plasma energy and colour can be far off if the moments are false.", "The lowest plasmon is taken as the first energy at which ε₁ rises through zero with an ε₂ under 2, or under 5 if that zero is sharp. The strongest peak of energy loss can lie far higher. Over 8 eV ε₁ often grazes zero, so the plasmon can be many eV wide, and another zero could have counted. Its energy hasn't been tested against measurement."], "caution": "The crystal's structure or ground state is in some doubt; see the notes after the results.", "values": {"unscreened_plasma_energy_of_free_electrons_eV": 4.32, "least_unscreened_plasma_energy_over_polarisations_eV": 1.8, "polarisation_of_plasmon_and_onset": "across c", "lowest_plasmon_eV": 9.46, "interband_onset_eV": null, "reflectance_percent": {"450 nm": 40, "550 nm": 44, "633 nm": 61, "650 nm": 63}, "permittivity_at_633_nm": {"ε1": -6.4, "ε2": 6.7}, "interband_ε2": {"0.5 eV": 19, "0.75 eV": 30, "1 eV": 34, "1.25 eV": 25, "1.5 eV": 16, "2 eV": 6.1, "3 eV": 6.7, "5 eV": 5.4}, "plasmonic_quality_−ε1/ε2_at_633_nm": 0.95, "colour_CIELAB": {"L*": 75, "a*": 10, "b*": 8, "C*": 13}, "sunlight_absorbed_by_an_opaque_piece_percent": 42, "daylight_through_a_10_nm_film_percent": 52, "width_of_hyperbolic_range_eV": 0.03, "absorption_of_a_small_sphere_in_water_um2_per_um3": {"400 to 700 nm": 28, "700 to 1350 nm": 5.7}, "mean_interband_ε2_from_800_to_2500_nm": 27}, "structure": {"cell": {"a": 4.452, "c": 5.237}, "sites": [["Ba", "1a", 0, 0, 0], ["Zn", "1d", "1/3", "2/3", 0.5], ["Al", "1f", "2/3", "1/3", 0.5]], "relaxed_in": "r²SCAN", "starting_structure": "a calculated one from the Alexandria database"}, "ground_state": {"method": "r²SCAN", "program": "dft", "energy_above_hull_meV_per_atom": 74, "magnetic_order": "ferromagnetic", "kind_of_order_is_decided_in_this_method": false}, "notes_on_the_results": {"notes": ["The free electrons' plasma energy is 4.32 eV (5.1 across c and 1.8 along c). The plasmon is given for light polarised across c, where the crystal conducts best. With the transitions between bands, the lowest plasmon lies at 9.46 eV, where that polarisation's ε₁ rises through zero and ε₂, with the free electrons' part, is 0.45.", "Up to 8 eV, the mean ε₂ of the transitions between bands has local peaks of 37 at 0.9 eV, 7.7 at 2.6 eV and 7.1 at 4.5 eV. For light polarised across c, the ε₂ of the transitions between bands is already over 1 at 0.3 eV, the lowest energy that is looked at, so no onset is given. A clear window, in which it stays under 1 just above the plasmon, is looked for only where the plasmon lies under 5 eV.", "At 633 nm, by axis, ε is −10 + 6.2i across c and 1.5 + 7.7i along c. Depending on the polarisation, it reflects 75% across c and 34% along c, a contrast of 41 points.", "The absorption of a small sphere of it in water has no strong, clear peak between 0.5 and 5 eV, but rises to 103 μm² per μm³ by 5 eV. The sphere's plasmon needs ε₁ near −3.5 and a small ε₂.", "From 0.32 eV to 4.60 eV, ε₁ is negative for one polarisation and positive for another. But to count as hyperbolic it has to be larger in size than ε₂ in both, and no such range is 0.05 eV wide. Within that stretch it comes nearest at 0.59 eV, where ε is −39 + 37i across c and 17 + 15i along c.", "The remaining notes are on the crystal's structure and ground state.", "Another structure of this formula, one from Alexandria in space group Cmcm, lies 44 meV per atom below the crystal.", "The magnetic order is undecided, since no order with opposed spins was tried. DFT often gives a metal weak moments that the real one lacks, so this one's may not be real."]}, "run_times": {"this_property": ["r²SCAN single point with independent-particle optics (3 atoms, 2,925 k-points, 43 bands, k·p interpolation between the k-points, spin-polarised): 2.3 min on 4 vCPUs (Intel Xeon)."]}}